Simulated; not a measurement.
{"formula": "BiB3O6", "space_group": "Pca2_1", "property": "point defect", "of": {"defect": "Pb on Bi's site"}, "method": {"name": "DD-RSH-CAM supercell at one k-point, with the atoms held where r²SCAN left them after a search in PBEsol, and corrected for its size", "program": "VASP 6.6.1, with our DFT code for the band gap and the permittivities, and pydefect 0.10.1 for the correction", "known_error": "Four deep acceptors' levels were 0.4 to 1.2 eV deeper than measured."}, "notes": ["Charges from +1 to −1 were calculated, in a supercell of 160 atoms whose images lie 8.9 Å apart. There, at one mean-value k-point, away from Γ, VASP relaxed nine defect structures with PBEsol, and then, with r²SCAN, the best at each charge that the defect held. A relaxation stops, often at its first step in the second functional, once it is predicted to gain under 4 meV more in the first or 8 meV in the second, and that gain is counted. One that runs out of steps may have up to 50 meV left. The size correction (after Kumagai and Oba) uses a static permittivity of 16 to 27 by axis.", "VASP then ran DD-RSH-CAM on four of the defect's structures and on the perfect cell, with the atoms held. Those are the states that were stable in r²SCAN or might become so, and the hybrid hasn't tested any other charge. The valence-band top is the perfect cell's highest level, moved by r²SCAN's step from its k-point to the true top, and the gap of 6.5 eV is DD-RSH-CAM's by our DFT code. These values leave out spin–orbit coupling, which narrows the ground state's gap by 1.05 eV. DD-RSH-CAM's share of exact exchange falls from 100% at short range to 24% at long range, which is the inverse of the crystal's electronic permittivity, and is half way between at 0.3 Å.", "The exact exchange is cut off at 7.0 Å, the radius of a sphere of the supercell's volume, but the nearest images lie only 8.9 Å apart. A bond's or an ion's electrons spread over an Å or two, so they partly exchange with their own copies, which lowers the valence band, and can put a level in DD-RSH-CAM too high in the gap by perhaps 0.2 eV.", "The remaining notes are on the crystal's structure and ground state.", "With spin–orbit coupling a gap in r²SCAN is usually too narrow, so it needn't be nearer the real one than the gap without."], "caution": "Some of these results are doubtful; see the notes after them.", "structure": {"cell": {"a": 18.464, "b": 4.461, "c": 4.288}, "sites": [["Bi", "4a", 0.1622, 0.1548, 0], ["B", "4a", 0.0016, 0.8245, 0.0808], ["B", "4a", 0.0723, 0.6717, 0.5529], ["B", "4a", 0.2128, 0.634, 0.5298], ["O", "4a", 0.0181, 0.8722, 0.7263], ["O", "4a", 0.0602, 0.3617, 0.628], ["O", "4a", 0.0679, 0.7365, 0.2231], ["O", "4a", 0.1458, 0.7572, 0.6621], ["O", "4a", 0.2116, 0.3093, 0.5374], ["O", "4a", 0.2244, 0.7466, 0.2114]], "relaxed_in": "r²SCAN", "starting_structure": "a calculated one from the Materials Project"}, "values": {"stable_charges": null, "transition_levels": null}, "ground_state": {"method": "r²SCAN", "program": "our DFT code", "energy_above_hull_meV_per_atom": 0, "magnetic_order": "none"}, "notes_on_the_results": {"notes": ["Its levels in DD-RSH-CAM aren't settled, since the exact exchange reaches too far for a supercell of this shape.", "Counting from the valence-band top, the study from r²SCAN's energies, in HSE06's gap of 5.4 eV, has (+1/0) unsettled at 0.86 eV; (0/−1) at 1.26 eV. That puts (0/−1) 4.12 eV below HSE06's conduction-band bottom. That study's energy at a charge of 0 isn't plain r²SCAN's, whose self-interaction tends to spread a carrier. The trapped hole's energy is taken from its orbital, as calculated in the same structure without that carrier.", "These further numbers aren't settled. By DD-RSH-CAM's own states, at +1, 0 and −1, (+1/0) lies 1.32 eV above the valence-band top, and (0/−1) lies 1.66 eV above the valence-band top.", "The remaining notes are on the crystal's structure and ground state.", "Without spin–orbit coupling, a wide gap in r²SCAN of an oxide of Bi is typically within about 10% of the measured edge of absorption."]}, "run_times": {"this_property": ["Our DFT code, r²SCAN DFPT permittivity and Born charges with their ground state (40 atoms, 30 k-points, further k-points of its own for the field's response): 37 s on 16 vCPUs (AMD EPYC).", "Our DFT code, RPA@r²SCAN dielectric matrix at one q-point with its ground state (40 atoms, 4 k-points, 1,473 empty bands, 150 eV screening cutoff): 1.9 min on 16 vCPUs (Intel Xeon).", "Our DFT code, DD-RSH-CAM single point (40 atoms, 18 k-points): 75 s on 16 vCPUs (Intel Xeon).", "Our DFT code, DD-RSH-CAM's screened stand-in single point with band energies (40 atoms, 18 k-points, bands at 5 k-points): 2.4 min on 16 vCPUs (Intel Xeon).", "Our DFT code, r²SCAN single point (40 atoms, 30 k-points): 19 s on 4 vCPUs (AMD EPYC).", "Our DFT code, HSE06 single point with band energies (40 atoms, 18 k-points, bands at 5 k-points): 3.0 min on 16 vCPUs (AMD EPYC).", "Our DFT code, r²SCAN single point with band energies (40 atoms, 50 k-points, bands at 4 k-points): 15 s on 16 vCPUs (AMD EPYC).", "Our DFT code, r²SCAN DFPT Γ-point phonons, permittivity and Born charges with their ground state (40 atoms, 30 k-points, further k-points of its own for the field's response): 2.3 min on 16 vCPUs (AMD EPYC).", "pydefect, finite-size charge corrections, 19 runs: 2 to 16 s each on 4 vCPUs (AMD EPYC), summing to 90 s.", "Its runs, timed or not, include those on the perfect crystal, and the semilocal search for the defect's structures."]}}